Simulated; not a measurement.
{"formula": "BaS2", "space_group": "C2/c", "property": "point defect", "of": {"defect": "Cl on S's site"}, "method": {"name": "r²SCAN+rVV10 supercell at one k-point, searched from several starting structures in PBEsol, corrected for its size, and set against HSE06's band edges", "program": "VASP 6.6.1, with our DFT code for the band edges and the permittivity, and pydefect 0.10.1 for the correction", "known_error": "Twenty donors' levels were 0.15 eV from measured ones on average, but the seven deeper than 0.1 eV were 0.4 off and the worst 1.4; formation energies were 0.5 eV off for Schottky and Frenkel pairs, nearly all in halides, and a like calculation of neutral oxygen vacancies was 0.8 eV off."}, "notes": ["Charges from +1 to −1 were calculated, in a supercell of 48 atoms whose images lie 9.5 Å apart. There, at one mean-value k-point, away from Γ, VASP relaxed eleven defect structures with PBEsol, and then, with r²SCAN+rVV10, the best at each charge that the defect held. A relaxation stops, often at its first step in the second functional, once it is predicted to gain under 4 meV more in the first or 8 meV in the second, and that gain is counted. One that runs out of steps may have up to 50 meV left. The size correction (after Kumagai and Oba) uses a static permittivity of 8.1 to 10.0 by axis.", "Cl₂ is taken as no richer than at 1000 K and 1 bar, and all else is at 0 K.", "The remaining notes are on the crystal's structure and ground state.", "The gap in r²SCAN+rVV10 is typically 20 to 30% too narrow, by our tests."], "caution": "Some of these results are doubtful; see the notes after them.", "values": {"host_band_gap_eV": 2.71, "stable_charges": [1, 0, -1], "transition_levels": [{"charges": "+1/0", "above_valence_band_eV": 1.43, "below_conduction_band_eV": 1.28}, {"charges": "0/-1", "above_valence_band_eV": 1.46, "below_conduction_band_eV": 1.25}], "formation_energy_with_fermi_level_at_valence_band_top_eV": {"+1": 0.13, "0": 1.56, "-1": 3.01}, "formation_energy_with_fermi_level_in_mid_gap_eV": 1.48, "growth_for_these_energies": {"favours_the_defect": "most", "chemical_potentials_from_elements_at_0_K_eV": {"Cl": -2.19, "S": -0.19}, "in_equilibrium_with": ["the phases into which the crystal would decompose, in its place", "solid BaS from the Materials Project", "solid BaS₃ from the Materials Project", "solid BaCl₂ from the Materials Project"]}, "unpaired_electrons": {"+1": 0, "0": 1, "-1": 0}, "capture_of_a_carrier": {"charge_before": 0, "captures": "hole", "zero_phonon_line_eV": 1.43, "relaxation_energy_eV": 1.12, "mean_phonon_energy_meV": 11, "huang_rhys_factor": 98.8, "classical_barrier_to_nonradiative_capture_eV": 0.02, "emission_peak_if_radiative_eV": null, "emission_width_at_300_K_eV": null}}, "structure": {"cell": {"a": 9.302, "b": 4.739, "c": 9.03, "beta": 118.32}, "sites": [["Ba", "4e", 0, 0.1437, 0.25], ["S", "8f", 0.1612, 0.353, 0.0221]], "relaxed_in": "r²SCAN+rVV10", "starting_structure": "a measured one from the Crystallography Open Database"}, "ground_state": {"method": "r²SCAN+rVV10", "program": "our DFT code", "energy_above_hull_meV_per_atom": 6, "magnetic_order": "none"}, "notes_on_the_results": {"notes": ["Aligned by the mean electrostatic potential, HSE06's valence-band top lies 0.42 eV below r²SCAN+rVV10's, and its conduction-band bottom 0.36 eV above r²SCAN+rVV10's, whose gap is 1.92 eV with the supercell's settings. Unless it is said below, a deep level stays put while those edges move, so its depth changes by that edge's shift.", "At a charge of +1, it has 4 Ba at 3.10 to 3.25 Å and 2 S at 3.30 to 3.55 Å, where S had 2 S at 2.11 to 3.16 Å and 4 Ba at 3.15 to 3.24 Å, and lies 0.3 Å off the site, and 3 S atoms have moved 0.8 to 0.9 Å off their sites. At a charge of 0, with one unpaired electron and 69% of the atoms' spin on two S, it has 2 S at 2.98 to 3.01 Å and 4 Ba at 3.10 to 3.27 Å, where S had 2 S at 2.11 to 3.16 Å and 4 Ba at 3.15 to 3.24 Å, and lies 0.3 Å off the site. At a charge of −1, it has 4 Ba at 2.93 to 3.22 Å and 4 S at 2.94 to 3.54 Å, where S had 1 S at 2.11 Å and 1 Ba at 3.24 Å, and lies 1.6 Å off the site.", "These energies put the crystal 6 meV per atom above its competing phases of other formulas, which is within the functional's error, so it is taken as level with them, which narrows the chemical potentials' range or fixes them.", "At a charge of 0 the defect can capture a hole from the valence-band top, which frees 1.43 eV. The atoms then move, by 8.6 amu^½ Å in mass-weighted distance, and give 1.12 eV to phonons, so the emission peaks at 0.31 eV. Of that relaxation, 0.07 eV is the correction for the cell's size, mostly for the ions' polarisation beyond it. The motion and its forces are only those within the cell. By the forces that set off that motion, the phonons' mean energy is 11 meV, and so the Huang–Rhys factor is 99. That makes the band 0.26 eV wide at half its height in the cold, and 0.57 eV at 300 K. The two states' parabolas cross 0.02 eV up, which is the classical barrier to capture without light. Any error in HSE06's gap passes into these energies. Stiff modes rule the phonons' mean energy, so the Huang–Rhys factor is a lower bound. By these energies so much of what the capture frees goes to phonons that it would hardly give light, so its peak and width are only for information. The hole is taken from its band's edge, though by this method it first traps itself in this crystal, by perhaps 0.21 eV, which would lower the zero-phonon line by as much. In our tests in GaN, this method's emission peaks were 0.15 to 0.9 eV too low.", "The charge 0 is stable by only 0.01 eV, which is within this method's error, so it may not be stable at all. Only the nearest neighbours are listed, so longer bonds may be left out. HSE06 often makes so wide a gap too narrow, by a few tenths of an eV or, in the widest, by over 2 eV, so levels may lie further from one edge or both than is given, and one just inside the true gap may be missed. The edges' error also passes into the formation energies of charged states, and of those with a shallow or localised carrier.", "The remaining notes are on the crystal's structure and ground state.", "Learned potentials relaxed some other structures of this formula and put them higher, and DFT didn't calculate them, so one may still be lower."]}, "run_times": {"this_property": ["Our DFT code, r²SCAN single point, 2 runs (6 atoms): 5 s (64 k-points) and 9 s (240 k-points) on 4 vCPUs (AMD EPYC).", "Our DFT code, r²SCAN single point with band energies, 3 runs (6 atoms): from 6 s (64 k-points, bands at 20 k-points) to 10 s (64 k-points, bands at 103 k-points) on 4 vCPUs (AMD EPYC), summing to 23 s.", "Our DFT code, HSE06 single point with band energies (6 atoms, 64 k-points, bands at 2 k-points): 34 s on 16 vCPUs (AMD EPYC).", "Our DFT code, r²SCAN DFPT Γ-point phonons, permittivity and Born charges with their ground state (6 atoms, 98 k-points, further k-points of its own for the field's response): 12 s on 16 vCPUs (AMD EPYC).", "pydefect, finite-size charge corrections, 12 runs: 2 s each on 4 vCPUs (AMD EPYC), summing to 24 s.", "Its runs, timed or not, include those on the perfect crystal, and any on an element, but not those behind its hull of competing phases."]}}